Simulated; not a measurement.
{"formula": "La2CuMnSe5", "space_group": "Cmc2_1", "property": "electric field gradients and quadrupole couplings", "method": {"name": "r²SCAN", "program": "dft", "known_error": "In our tests on 74 crystals, none a known magnet or with a U, 83 quadrupole couplings lay typically 10% from the measured ones, but small ones can be far off, and in four salts with nearly degenerate d orbitals Fe's Mössbauer splittings were mostly 1.6 to 3 times too large."}, "notes": ["The gradients are for atoms at rest. Vzz is the tensor's principal value of largest size. A coupling is the size of eQVzz/h, for the isotope's tabulated quadrupole moment Q (Stone, IAEA, INDC(NDS)-0833, 2021). A site's number counts its element's sites in the structure's order.", "The gradients are those of the magnetic state, whose order, uneven filling of the orbitals or slight distortion can give a site a gradient or an asymmetry that the structure's symmetry forbids. Where it makes a site's atoms differ, the largest is given. An NQR line leaves out the hyperfine field of that order, which would split it.", "The remaining notes are on the crystal's structure and ground state.", "Without a U, r²SCAN can turn an insulating sulfide or selenide with moments into a metal, as r²SCAN did GaV₄S₈ in our tests, though most such metals had no gap in HSE06 either.", "r²SCAN can give a metal moments that are too large, or that the real one lacks, and can choose the wrong order."], "caution": "Some of these results are doubtful; see the notes after them.", "values": {"sites": {"La1": {"Vzz_1e21_V_per_m2": 6.68, "asymmetry": 0.34, "isotope": "139La", "quadrupole_coupling_size_MHz": 33.3, "highest_NQR_line_MHz": 7.04}, "La2": {"Vzz_1e21_V_per_m2": -4.98, "asymmetry": 0.8, "isotope": "139La", "quadrupole_coupling_size_MHz": 24.8, "highest_NQR_line_MHz": 4.95}, "Cu": {"Vzz_1e21_V_per_m2": 2.24, "asymmetry": 0.0, "Vzz_axis": "towards a neighbouring Se", "isotope": "63Cu", "quadrupole_coupling_size_MHz": 11.9, "highest_NQR_line_MHz": 5.95}, "Mn": {"Vzz_1e21_V_per_m2": -2.01, "asymmetry": 0.44, "isotope": "55Mn", "quadrupole_coupling_size_MHz": 16.0, "highest_NQR_line_MHz": 4.64}, "Se1": {"Vzz_1e21_V_per_m2": -5.59, "asymmetry": 0.79}, "Se2": {"Vzz_1e21_V_per_m2": -7.86, "asymmetry": 0.42}, "Se3": {"Vzz_1e21_V_per_m2": -8.77, "asymmetry": 0.78}, "Se4": {"Vzz_1e21_V_per_m2": -1.96, "asymmetry": 0.46}, "Se5": {"Vzz_1e21_V_per_m2": 5.08, "asymmetry": 0.09}}}, "structure": {"cell": {"a": 4.086, "b": 17.574, "c": 11.88}, "sites": [["La", "4a", 0, 0.1151, 0], ["La", "4a", 0, 0.1266, 0.3854], ["Cu", "4a", 0, 0.4326, 0.2441], ["Mn", "4a", 0, 0.1977, 0.6791], ["Se", "4a", 0, 0.0521, 0.643], ["Se", "4a", 0, 0.2886, 0.0289], ["Se", "4a", 0, 0.3053, 0.3362], ["Se", "4a", 0, 0.3503, 0.6895], ["Se", "4a", 0, 0.5005, 0.4187]], "relaxed_in": "r²SCAN", "starting_structure": "a calculated one from the Alexandria database"}, "ground_state": {"method": "r²SCAN", "program": "dft", "energy_above_hull_meV_per_atom": 41, "magnetic_order": "ferromagnetic"}, "notes_on_the_results": {"notes": ["Among the atoms of Cu, Vzz lies along 2 different directions.", "By Löwdin's projections, Cu's d orbitals hold 9.69 electrons, and dxy + dx²−y² − (dxz + dyz)/2 − dz² is −0.01, with z along the axis of Vzz. These counts move charge from anions to cations, so they compare only between sites with like neighbours, and to about 0.03 electron. A positive imbalance makes Vzz more positive, but uneven p orbitals, which aren't counted, often outweigh it.", "At La1, La2, Mn, Se1, Se2, Se3, Se4 and Se5, a coarser mesh of k-points may change the gradient by up to a quarter, or by 0.04 × 10²¹ V/m² where it is small.", "Where the asymmetry is near 1, Vzz's sign and axis say little."]}, "run_times": {"this_property": ["r²SCAN single point with electric field gradients, 2 runs (18 atoms, spin-polarised): 3.4 min (240 k-points) and 6.2 min (540 k-points) on 16 vCPUs (AMD EPYC).", "r²SCAN single point (18 atoms, 320 k-points, spin-polarised): 4.5 min on 16 vCPUs (AMD EPYC).", "Together these used 3.8 vCPU-hours."]}}